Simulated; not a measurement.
{"formula": "YCo3Al2", "space_group": "P6/mmm", "property": "relaxed structure and formation energy", "method": {"name": "r²SCAN", "program": "dft", "known_error": "On magnetic metals in our tests, it missed measured formation enthalpies by 0.08 eV per atom and volumes by 2% on average. Its competing phases and elements may have used any of our builds. Put on one zero, their energies agreed within 0.13 meV per atom in nine of ten, but about one magnetic run in fifty ended in another state."}, "notes": ["A learned potential took the relaxation's first steps, and DFT finished it. No distortion of lower symmetry was looked for, except any that an order of spins or orbitals brings, so the crystal may be unstable against one.", "The hull is built from a list of measured and predicted phases of these elements, in the same method. Most of those were relaxed by a learned potential and then loosely by DFT, which in a few left the potential's cell as it was.", "In our tests the cohesive energies of 22 transition metals missed by 0.4 eV per atom on average, and a compound carries its elements' errors in proportion.", "The states at the Fermi level are averaged over about 0.1 eV.", "A label such as Y1 counts that element's sites, in the structure's order.", "The formation energy is relative to hcp Y (ferromagnetic in r²SCAN, unlike the real metal; the moments lower that metal by about 40 meV per Y atom), ferromagnetic fcc Co (lower in r²SCAN than its usual form) and fcc Al.", "Our list of phases has no other structure of this formula, so none was compared.", "r²SCAN puts the magnetic metals Cr, Fe and Co too low in energy beside many of their compounds, so one that has been made can seem unstable, most of all where that element is among its competing phases. In our tests, the formation energies of CoSb, Co₂P, Zr₂Co, HfCo₂, FeGe, FeSi and Cr₃Si lay about 0.1 to 0.2 eV per atom above measured ones, but those of Pt's alloys with Cr or Fe (CrPt₃, FePt, FePt₃ and Fe₃Pt) lay about as far below.", "r²SCAN can give a metal moments that are too large, or that the real one lacks, and can choose the wrong order."], "structure": {"cell": {"a": 8.797, "c": 3.998}, "sites": [["Y", "1a", 0, 0, 0], ["Y", "2d", "1/3", "2/3", 0.5], ["Co", "3f", 0.5, 0, 0], ["Co", "6l", 0.1861, 0.3722, 0], ["Al", "6k", 0.3089, 0, 0.5]], "relaxed_in": "r²SCAN", "before_relaxation": {"source": "a guess, made by putting other elements into another crystal's structure, and relaxing or resizing it with learned potentials", "space_group": "P6/mmm", "cell": {"a": 8.798, "c": 3.995}, "sites": [["Y", "1a", 0, 0, 0], ["Y", "2d", "1/3", "2/3", 0.5], ["Co", "3f", 0.5, 0, 0], ["Co", "6l", 0.1865, 0.373, 0], ["Al", "6k", 0.3072, 0, 0.5]]}}, "values": {"formation_energy_eV_per_atom": -0.349, "energy_above_hull_meV_per_atom": 50, "cohesive_energy_eV_per_atom": 4.6, "band_gap_eV": 0.0, "states_at_fermi_level_per_eV_per_atom": 0.53, "unenhanced_sommerfeld_coefficient_mJ_per_K2_per_mol_of_atoms": 1.24, "density_g_per_cm3": 5.94, "volume_Å3_per_atom": 14.88, "magnetic_order": "antiferromagnetic", "kind_of_order_is_decided_in_this_method": true, "net_moment_μB_per_formula_unit": 0.0, "dimensions_of_bonding": 3, "is_polar": false, "nearest_neighbours_Å": {"Co–Co": 2.41, "Co–Al": 2.46, "Y–Co": 2.84}, "neighbours": {"Y1": "6 Co at 2.84 Å and 12 Al at 3.37 Å", "Y2": "12 Co (6 at 3.00 and 6 at 3.23 Å) and 6 Al at 3.05 Å", "Co1": "4 Co at 2.41 Å, 4 Al at 2.61 Å and 4 Y at 3.23 Å", "Co2": "4 Co (2 at 2.41 and 2 at 2.84 Å), 4 Al at 2.46 Å and 3 Y (1 at 2.84 and 2 at 3.00 Å)", "Al": "6 Co (4 at 2.46 and 2 at 2.61 Å), 2 Al at 2.72 Å and 4 Y (2 at 3.05 and 2 at 3.37 Å) [1 more Al at 3.36 Å]"}, "shortest_distances_of_other_pairs_Å": {"Y–Y": 4.0}, "lowest_mixture_of_other_formulas": [{"formula": "CoAl", "space_group": "Pm-3m", "share_of_atoms": 0.469, "formation_energy_eV_per_atom": -0.537, "structure_is_from": "the Materials Project"}, {"formula": "Y7Co6Al7", "space_group": "P4/mbm", "share_of_atoms": 0.282, "formation_energy_eV_per_atom": -0.397, "structure_is_by_analogy": true}, {"formula": "Y3Co8", "space_group": "Im-3m", "share_of_atoms": 0.249, "formation_energy_eV_per_atom": -0.14, "structure_is_by_analogy": true}], "energy_above_that_mixture_meV_per_atom": 50}, "notes_on_the_results": {"notes": ["The relaxed crystal is itself among the listed phases, one built by analogy with a form of YCo₃Ga₂."]}, "run_times": {"relaxation_and_ground_state": ["The learned potential PET-OMat, first guess at the structure, which DFT may not use (18 atoms): 14 s on 4 vCPUs (Intel Xeon).", "r²SCAN single point, 6 runs (18 atoms): from 24 s (144 k-points, light settings) to 88 s (144 k-points, spin-polarised, light settings) on 4 vCPUs (Intel Xeon), summing to 5.0 min.", "r²SCAN single point, 39 runs (spin-polarised): from 12 s to 2.6 min (both of those: 18 atoms, 144 k-points, light settings) on 16 vCPUs, summing to 31 min.", "r²SCAN relaxation, 3 runs (spin-polarised): from 61 s (18 atoms, 250 k-points, 9 steps) to 3.5 min (36 atoms, 5×5×5 k-mesh, 7 steps) on 16 vCPUs (Intel Xeon), summing to 5.5 min.", "r²SCAN single point with band energies (36 atoms, 252 k-points, bands at 68 k-points, spin-polarised): 2.0 min on 16 vCPUs (Intel Xeon).", "Together these used 11 vCPU-hours."]}}